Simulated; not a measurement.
{"material": "amorphous Ta₄₈Hf₂₆Al₁₅Nb₁₁ oxide", "nominal_atomic_percent": {"Al": 4.66, "Hf": 8.07, "Nb": 3.42, "O": 68.94, "Ta": 14.91}, "how_its_cells_were_made": "The learned potential PET-MAD-S 1.6 cooled 6 melts of about 100 atoms (starting temperature 4000 to 4400 K) at 88 to 98 K/ps, with its pressure corrected to DFT's, to 45% of their starting temperature, and then to 300 K in a few ps. VASP, in r²SCAN+rVV10 without spin, then relaxed each glass's atoms and volume at 0 K. Springs kept the hot anions from pairing. So fast a quench leaves more disorder than a real glass has, and the composition may really crystallise or unmix.", "cell": "Number 3 of 6. One cell's values scatter about the glass's.", "atoms_in_the_cell": {"Al": 5, "Hf": 8, "Nb": 3, "O": 66, "Ta": 14}, "structure": {"method": "A learned potential's quench, last relaxed in r²SCAN+rVV10 by our DFT code.", "cubic_cell_side_angstrom": 10.901, "positions_angstrom": {"Al": [[9.1, 0.42, 6.78], [7.25, 4.24, 2.76], [8.83, 2.71, 8.73], [7.28, 1.76, 3.38], [0.48, 6.23, 0.71]], "Hf": [[4.21, 10.84, 1.54], [6.92, 10.8, 10.0], [6.52, 9.81, 5.09], [9.67, 2.98, 5.27], [4.66, 3.29, 1.4], [4.4, 9.44, 7.59], [5.11, 5.2, 4.59], [10.27, 0.13, 10.51]], "Nb": [[1.15, 7.75, 3.88], [0.88, 3.84, 7.68], [4.34, 8.09, 3.0]], "O": [[6.18, 1.57, 9.28], [8.7, 4.23, 1.74], [8.71, 1.2, 9.7], [6.35, 0.97, 4.61], [1.75, 5.51, 7.96], [10.64, 4.6, 6.1], [5.08, 7.26, 1.52], [10.66, 7.79, 7.36], [0.53, 9.27, 9.96], [5.86, 4.16, 10.84], [5.75, 5.8, 6.55], [6.14, 7.93, 4.06], [3.6, 0.48, 8.01], [0.97, 0.91, 9.54], [8.88, 2.16, 7.04], [4.02, 2.48, 10.35], [6.03, 8.47, 6.65], [7.24, 5.69, 3.94], [1.34, 10.22, 6.42], [1.06, 6.68, 5.39], [8.51, 9.49, 10.47], [3.7, 1.71, 2.11], [9.99, 0.74, 5.24], [5.04, 3.17, 4.56], [9.9, 6.63, 10.73], [3.81, 6.51, 3.87], [3.0, 1.48, 5.22], [0.83, 7.0, 2.24], [3.2, 8.91, 1.42], [4.1, 7.59, 9.96], [3.65, 7.58, 6.95], [7.69, 10.47, 6.5], [2.5, 9.09, 8.54], [8.2, 7.57, 1.75], [8.21, 9.48, 3.72], [7.48, 3.82, 8.77], [0.56, 4.51, 1.0], [6.81, 6.47, 10.74], [7.97, 3.21, 4.22], [3.46, 4.8, 5.88], [3.11, 10.69, 10.67], [3.63, 5.01, 0.83], [5.12, 2.76, 7.23], [4.96, 9.94, 3.21], [5.98, 0.03, 0.77], [10.77, 3.09, 3.6], [4.6, 5.15, 8.91], [8.59, 5.62, 6.84], [8.37, 7.77, 5.71], [7.83, 7.49, 8.71], [10.08, 10.53, 8.03], [2.66, 8.79, 3.92], [0.86, 0.39, 3.51], [1.69, 7.01, 10.65], [10.32, 10.08, 1.49], [8.76, 1.04, 2.84], [0.68, 2.36, 6.28], [10.7, 8.97, 4.24], [6.52, 2.62, 2.1], [5.5, 4.77, 2.61], [10.47, 1.78, 0.78], [5.69, 9.68, 9.03], [9.72, 6.51, 4.07], [10.41, 3.55, 8.85], [2.32, 2.9, 8.32], [4.82, 10.6, 5.99]], "Ta": [[9.91, 10.52, 3.21], [2.56, 8.6, 10.49], [3.59, 5.82, 7.38], [10.05, 6.51, 5.95], [0.6, 9.3, 8.01], [7.2, 6.98, 7.06], [4.82, 1.73, 5.7], [10.31, 3.32, 1.79], [5.73, 3.33, 9.07], [8.33, 7.55, 10.65], [1.25, 0.81, 5.29], [4.92, 6.05, 10.89], [2.81, 1.31, 9.42], [8.02, 7.42, 3.58]]}}, "density": {"method": "The volume that VASP's r²SCAN+rVV10 gave after the learned potential's quench.", "known_error": "It was 4% from the measured density (root mean square) in 45 oxide glasses and dense films.", "g_per_cm3": 6.96}, "thermal_conductivity": {"method": "Calculated by the harmonic theory of Allen and Feldman, in r²SCAN+rVV10 without spin, by our plane-wave PAW DFT code. That relaxed the cell's atoms again at its volume, to 0.003 eV/Å, and found its force constants by perturbation theory, at 500 eV and Γ. They were interpolated to 4×4×4 wavevectors, with the long-ranged forces of the Born charges. A mode's diffusivity sums its couplings to the others by the heat flux, and we gave that sum's delta function a Gaussian's standard deviation of 1.2 meV, which is four spacings of the lower half of the modes. The modes have Bose–Einstein statistics, and the structure is frozen at every temperature. Anharmonicity, the long free paths of sound waves, any electrons' heat and a film's interfaces are left out.", "known_error": "It usually reads low, and it failed its check on films. For about 55 bulk oxide glasses at room temperature, it gave a median 0.8 of the measured value, and 0.65 to 1.1 for eight in ten. About a quarter of those were measured as diffusivities, which we multiplied by our own heat capacities. For 19 oxide and nitride films the median was 0.8 too, but that range was 0.5 to 1.6, and it predicted the changes between one laboratory's films no better than assuming none. In–Zn and In–Ga–Zn oxides read 0.45 to 0.75, and no oxide of Hf or Zr could be checked. Other temperatures are nearly unchecked, and the cold values can be much lower still, as Si₃N₄'s was at 100 K.", "at_300_k_w_per_m_k": 0.688, "along_x_y_and_z_at_300_k_w_per_m_k": [0.654, 0.742, 0.668], "by_temperature_w_per_m_k": {"100 K": 0.356, "150 K": 0.48, "200 K": 0.57, "250 K": 0.638, "300 K": 0.688, "400 K": 0.755, "500 K": 0.795, "600 K": 0.82}}, "dielectric_response": {"method": "Perturbation theory in r²SCAN+rVV10 by our DFT code, on a shifted 2×2×2 mesh, with the ions' part from the harmonic modes at Γ. One soft mode can dominate that part in a cell.", "known_error": "These weren't themselves checked against measurements. In 356 oxide cells both constants were a median 2% above those of a method in VASP, whose static constant erred by about 25% against measured oxides. That one was 1.6 to 1.8 times too high for five of nine films with much La or Zr, and only 0.4 to 0.6 of the four highest measured constants, those of Nb₂O₅, SrTa₂O₆, LaLuO₃ and a bismuth borate.", "electronic_dielectric_constant": 3.97, "static_dielectric_constant": 14.4, "mean_born_charges_e": {"Al": 3.19, "Hf": 5.01, "Nb": 5.51, "O": -2.31, "Ta": 5.7}}, "run_times": ["r²SCAN+rVV10 relaxation, perturbation theory with a field and Allen–Feldman sums in our DFT code (96 atoms): 940 s on 16 vCPUs (AMD EPYC)."]}